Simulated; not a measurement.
{"formula": "Mo5Si3", "space_group": "I4/mcm", "property": "a structure, formation energy and energy above competing phases from up to four learned potentials", "method": {"name": "a look by learned potentials, starting from the crystal as relaxed in r²SCAN", "program": "UPET 0.3.1; MACE 0.3.16; ASE 3.30", "run_in": "the learned potential PET-MAD", "as_run": ["Learned potentials relaxed the crystal again, with its symmetry kept, so the structure and all values here come from their relaxations and not from DFT's. They give no moments and no gap. This is PET-MAD's structure."], "in_general": "Up to four learned potentials, and not DFT, relax the crystal, its elements and its likeliest competing phases: PET-MAD 1.6 and PET-OMATPES, which learned r²SCAN, and PET-OMat and MACE-MPA-0, which learned PBE. The first that suits it gives the values. None has dispersion or tells magnetic orders apart. For nine in ten dense, nonmagnetic crystals, volume was within 1% of r²SCAN's, and energy above competing phases within 25 meV per atom. ASE relaxes each structure, and our own scripts compare their energies. A gas is taken as a solid, with a fixed correction to r²SCAN's gas in the potentials that learned that functional."}, "notes": ["potential | learned from | space group | volume (Å³ per atom) | formation energy (eV per atom) | height above the lowest mixture (meV per atom)", "Fixed settings of the potentials' relaxations of a crystal and its competing phases, unless a run says otherwise: BFGS moves the atoms and the cell together, in steps of up to 0.15 Å, until the forces are under 0.003 eV/Å or ten energies in a row lie within 0.04 meV per atom. It stops after 300 steps, or fewer in a cell of over 20 atoms, and has then settled only if its energy moved by under 2 meV per atom in the last fifth of those steps."], "structure": {"cell": {"a": 9.64, "c": 4.895}, "sites": [["Mo", "4b", 0, 0.5, 0.25], ["Mo", "16k", 0.0768, 0.2239, 0], ["Si", "4a", 0, 0, 0.25], ["Si", "8h", 0.1672, 0.6672, 0]], "relaxed_in": "r²SCAN", "starting_structure": "a measured one from the Crystallography Open Database"}, "values": {"volume_in_a_learned_potential_at_its_own_relaxed_structure_in_Å³_per_atom": 14.27, "formation_energy_in_a_learned_potential_at_its_own_relaxed_structures_in_eV_per_atom": -0.401, "energy_above_competing_phases_in_a_learned_potential_at_its_own_relaxed_structures_in_meV_per_atom": -36}, "notes_on_the_results": {"notes": ["Learned potentials relaxed the crystal again, with its symmetry kept, so the structure and all values here come from their relaxations and not from DFT's. They give no moments and no gap. This is PET-MAD's structure.", "Relaxed Mo₅Si₃: space group I4/mcm, 16 atoms in the primitive cell, 14.27 Å³ per atom, 8.21 g/cm³", "{\"group\": \"I4/mcm\", \"cell\": {\"a\": 9.649, \"c\": 4.903}, \"sites\": [[\"Mo\", \"4b\", 0, 0.5, 0.25], [\"Mo\", \"16k\", 0.0761, 0.2243, 0], [\"Si\", \"4a\", 0, 0, 0.25], [\"Si\", \"8h\", 0.1684, 0.6684, 0]]}", "Neighbours: Mo1 has 10 Mo (2 at 2.45 and 8 at 3.02 Å) and 4 Si at 2.61 Å. Mo2 has 6 Si at 2.52 to 2.81 Å and 9 Mo at 2.72 to 3.23 Å. Si1 has 2 Si at 2.45 Å and 8 Mo at 2.59 Å. Si2 has 10 Mo at 2.52 to 2.81 Å.", "PET-MAD | r²SCAN | I4/mcm | 14.27 | −0.401 | −36", "PET-OMATPES | r²SCAN | I4/mcm | 14.24 | −0.391 | −33", "PET-OMat | PBE | I4/mcm | 14.39 | −0.400 | −23", "MACE-MPA-0 | PBE | I4/mcm | 14.26 | −0.417 | −41", "Each potential's energies are on its own scale. It relaxed the elements too, and the listed phases that were likeliest to compete: 8 compounds of other formulas. In PET-MAD the energy above these competing phases is −36 meV per atom, which is the height above the mixture.", "In each potential, the lowest mixture is 70% Mo₃Si (from the Materials Project, space group Pm-3n) and 30% MoSi₂ (from the Materials Project, space group I4/mmm), by atoms.", "Relaxing the crystal took 8 steps in PET-MAD, 8 steps in PET-OMATPES (from PET-MAD's result), 9 steps in PET-OMat and 8 steps in MACE-MPA-0."]}, "run_times": {"this_calculation": ["The learned potentials MACE-MPA-0, PET-MAD, PET-OMat and PET-OMATPES, relaxation in each, 13 runs: from 20 s (16 atoms) to 44 s (12 atoms) on 4 vCPUs, summing to 6.2 min."]}}